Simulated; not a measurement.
{"formula": "Ca2ZnBiN", "space_group": "P4/mmm", "property": "plasma frequency and Fermi velocity", "method": {"name": "r²SCAN", "program": "The DFT code and BoltzTraP2 26.3.1", "known_error": "In our tests on 28 metals, its plasma frequencies missed the measured ones by 13% in the median and were mostly too high, most of all in the magnets Fe and FeSn, at 1.7 and 2.6 times the measured."}, "notes": ["BoltzTraP2 interpolated the bands from 470 irreducible k-points. The sums over the Fermi surface are at 300 K, without spin–orbit coupling. The plasma frequency is Drude's, unscreened. All electrons are taken to have one mean free path λ, which isn't calculated. Correlations that make electrons heavier are left out."], "values": {"plasma_frequency_eV": 2.26, "rms_fermi_velocity_1e5_m_per_s": 6.04, "resistivity_times_mean_free_path_1e-16_ohm_m2": 63.1, "lowest_plasma_frequency_eV": 1.64, "highest_plasma_frequency_eV": 3.14, "resistivity_times_mean_free_path_along_best_axis_1e-16_ohm_m2": 33.9, "resistivity_times_mean_free_path_along_worst_axis_1e-16_ohm_m2": 111}, "structure": {"cell": {"a": 5.033, "c": 4.065}, "sites": [["Ca", "2e", 0, 0.5, 0.5], ["Zn", "1a", 0, 0, 0], ["Bi", "1c", 0.5, 0.5, 0], ["N", "1b", 0, 0, 0.5]], "relaxed_in": "r²SCAN", "starting_structure": "a calculated one from the Alexandria database"}, "ground_state": {"method": "r²SCAN", "program": "dft", "energy_above_hull_meV_per_atom": 59, "magnetic_order": "none"}, "notes_on_the_results": {"notes": ["The plasma frequency is 1.64 eV in the ab plane and 3.14 along c, with a root mean square of 2.26. On their own k-mesh, these sums have 0.11 states per eV and atom at the Fermi level.", "The resistivity times λ is 111 × 10⁻¹⁶ Ω m² in the ab plane and 33.9 along c, with a harmonic mean of 63.1."]}, "run_times": {"this_property": ["r²SCAN single point with band energies, 4 runs (5 atoms, 432 k-points): from 11 s (bands at 80 k-points) to 15 s (bands at 320 k-points) on 4 vCPUs (AMD EPYC), summing to 53 s.", "r²SCAN single point with band energies (5 atoms, 432 k-points, bands at 470 k-points): 11 s on 16 vCPUs (AMD EPYC).", "BoltzTraP2, band interpolation and Boltzmann transport, 3 runs (5 atoms, 2 bands): from 6 s (80 irreducible k-points) to 6 s (470 irreducible k-points) on 4 vCPUs (AMD EPYC), summing to 18 s.", "Together these used 7.7 vCPU-minutes."]}}